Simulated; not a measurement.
{"material": "SnNb3S6", "space_group": "P6_3/mcm (193)", "method": "Plane-wave PAW DFT in our DFT code, on a perfect, fully ordered crystal, which may really be disordered, or stable only at another pressure or temperature. The main method, r²SCAN, relaxed it at 0 K within its space group, and searched its primitive cell for a lower electronic or magnetic state. Its Fermi surface is in r²SCAN, PBEsol, LAK (the meta-GGA of Lebeda, Aschebrock and Kümmel), HSE06 and r²SCAN with spin–orbit coupling, all from that structure and any moments, with no further search. Spin–orbit coupling is left out unless it's named. The interpolated bands were cut into sheets at a row of energies, for a thermal mean at 295 K, and Chambers's formula was summed over the electrons' semiclassical orbits on them, without magnetic breakdown. Except in any section on phonons, the scattering isn't calculated. Every state is assumed to have either the same mean free path λ or the same relaxation time, whose size then cancels from the weak-field Hall coefficient. The Hall tensors for assumed scattering in r²SCAN, PBEsol, LAK, HSE06 and r²SCAN with spin–orbit coupling, at 295 and 0 K, and any bands' parts of them, come instead from further runs, in which our own code summed the weak-field limit of Chambers's formula over the sheets' triangles, with no orbits. Those sheets were cut at the usual accuracy.", "definitions": "The Hall tensor R is that of E = (R B) × J, and is negative for electrons. Its mean is a third of its trace. The Hall density is 1/|eR|, from that mean, and counts the carriers only for a single round pocket. ρλ is the resistivity times an equal path, and its mean is that of the mean conductivity. The Hall mobility is the size of the mean R over the mean resistivity, so in an anisotropic metal it mixes directions. It's left out where the anisotropy is extreme, or puts it above the mobility for every choice of axes. The ballistic conductance is per area of the named plane. x lies along a, y in the plane of a and b, and z at right angles to both.", "tests": "Our tests, as shares of a Hall tensor's largest component (or of 0.5e-10 m³/C, if that is more), for assumed scattering: in the main method, finer meshes and sheets moved about 4,000 metals' tensors at 0 K by a median 0.3%, about one in 100 by over 10%, and the worst by 56%. Our own sum over the triangles stands in for the orbits where the usual sheets failed, where ρλ differs over tenfold between directions, or where the tensors at 0 and 295 K lie very far apart. In PBEsol, VASP with BoltzTraP2 repeated 131 cells of up to 8 atoms within a median 2.5% for equal paths and 5% for equal times, though a tenth were over about 20% off, and the worst 73%. The finer settings moved the mean transverse magnetoresistance at 100 T nm by a median 0.3% of itself and up to 20%, where it's over 0.001%. HSE06's k-mesh is twice as coarse as the others', and neither it nor the phonons' meshes were tested.", "lab_check": "Our Hall coefficients missed their lab check, which was fixed beforehand for equal paths. In 15 nonmagnetic compounds at room temperature, two of them silicides and none an aluminide, the main method's differed from the measured ones by a median 59%, with one sign wrong, and 5 of 14 elements' signs were wrong too. For equal times the compounds' differed by 57%, with no sign wrong. With the phonons' own scattering they differed by 39%, with no sign wrong, in the 14 that gave a value. Most of the measurements are of films or were read off figures, and three doubtful ones were left out. Other studies of three of our worst misses, which we looked for only afterwards, differ from those used by up to tenfold and lie nearer to ours, so these figures may overstate our errors up to twofold.", "series": ["Crystals in P6_3/mcm with 2+4 Nb, 12 S and 2 X in the primitive cell: Hall coefficients"], "doubts": ["Some of these results are doubtful; see the notes after them."], "with_the_phonons'_scattering": "Its phonons weren't calculated, so its stability is unchecked too.", "Hall_coefficient_at_295_K_for_assumed_scattering_1e-10_m3_C": {"r²SCAN": {"equal_mean_free_paths": {"field along a": 14.1, "field along c": 15.7, "mean": 14.6}, "equal_relaxation_times": {"field along a": 6.96, "field along c": 14.1, "mean": 9.32}}, "PBEsol": {"equal_mean_free_paths": {"field along a": 14.6, "field along c": 15.5, "mean": 14.9}, "equal_relaxation_times": {"field along a": 8.55, "field along c": 14.0, "mean": 10.4}}, "LAK": {"equal_mean_free_paths": {"field along a": 14.5, "field along c": 16.0, "mean": 15.0}, "equal_relaxation_times": {"field along a": 6.47, "field along c": 14.1, "mean": 9.01}}, "HSE06": {"equal_mean_free_paths": {"field along a": 10.4, "field along c": 15.9, "mean": 12.2}, "equal_relaxation_times": {"field along a": 5.34, "field along c": 14.1, "mean": 8.26}}, "r²SCAN with spin–orbit coupling": {"equal_mean_free_paths": {"field along a": 16.1, "field along c": 15.9, "mean": 16.0}, "equal_relaxation_times": {"field along a": 8.09, "field along c": 14.0, "mean": 10.1}}}, "its_mean_for_equal_paths": {"sign": "All 5 methods with a value have it positive, though they share that assumption.", "range_across_methods_1e-10_m3_C": 3.8, "as_percent_of_their_mean_size": 26.0}, "from_that_mean": {"r²SCAN": {"sign": "as of holes", "Hall_density_1e22_per_cm3": 0.427, "Hall_density_per_atom": 0.0908}, "PBEsol": {"sign": "as of holes", "Hall_density_1e22_per_cm3": 0.42, "Hall_density_per_atom": 0.0894, "Hall_mobility_for_each_nm_of_path_cm2_V_s": 3.99}, "LAK": {"sign": "as of holes", "Hall_density_1e22_per_cm3": 0.416, "Hall_density_per_atom": 0.0885}, "HSE06": {"sign": "as of holes", "Hall_density_1e22_per_cm3": 0.511, "Hall_density_per_atom": 0.109}, "r²SCAN with spin–orbit coupling": {"sign": "as of holes", "Hall_density_1e22_per_cm3": 0.39, "Hall_density_per_atom": 0.083}}, "by_band_in_r²SCAN_for_equal_paths": {"about": "The bands near the Fermi level, upwards in energy, but for those with next to no part. Two that a screw axis sticks together on a face of the zone count as one.", "bands": [{"percent_of_the_conductivity": 0.3, "part_of_the_mean_Hall_coefficient_1e-10_m3_C": 3.4}, {"percent_of_the_conductivity": 20.5, "part_of_the_mean_Hall_coefficient_1e-10_m3_C": 5.31}, {"percent_of_the_conductivity": 26.6, "part_of_the_mean_Hall_coefficient_1e-10_m3_C": 3.37}, {"percent_of_the_conductivity": 52.5, "part_of_the_mean_Hall_coefficient_1e-10_m3_C": 2.54}]}, "magnetoresistance": {"about": "The rise of the resistivity in a field, in % and to no finer than 0.001, for equal paths. It depends only on the field times the path. A mean is over fields and currents along x, y and z. These values have no lab check.", "transverse_mean": {"r²SCAN": {"100 T nm": 2.1, "1000 T nm": 54.0}, "PBEsol": {"100 T nm": 2.2, "1000 T nm": 58.0}, "LAK": {"100 T nm": 2.1, "1000 T nm": 54.0}, "HSE06": {"100 T nm": 1.8, "1000 T nm": 47.0}, "r²SCAN with spin–orbit coupling": {"100 T nm": 3.2, "1000 T nm": 85.0}}, "longitudinal_mean": {"r²SCAN": {"100 T nm": 0.24, "1000 T nm": 1.3}, "PBEsol": {"100 T nm": 0.25, "1000 T nm": 1.4}, "LAK": {"100 T nm": 0.21, "1000 T nm": 1.1}, "HSE06": {"100 T nm": 0.17, "1000 T nm": 0.88}, "r²SCAN with spin–orbit coupling": {"100 T nm": 0.072, "1000 T nm": 0.51}}, "in_r²SCAN_at_100_T_nm": {"field along x": {"current along x": 0.015, "current along y": 0.019, "current along z": 6.2}, "field along y": {"current along x": 0.019, "current along y": 0.015, "current along z": 6.2}, "field along z": {"current along x": 0.097, "current along y": 0.097, "current along z": 0.69}}}, "Fermi_surface": {"r²SCAN": {"rho_lambda_1e-16_ohm_m2": {"along a": 25.7, "along c": 571.0, "mean": 37.7}, "mean_speed_1e5_m_s": 3.85, "ballistic_conductance_1e15_S_m2": {"(0001)": 0.0476, "(10-10)": 0.25, "(11-20)": 0.25, "(10-11)": 0.237}}, "PBEsol": {"rho_lambda_1e-16_ohm_m2": {"along a": 25.5, "along c": 453.0, "mean": 37.2}, "mean_speed_1e5_m_s": 3.72, "ballistic_conductance_1e15_S_m2": {"(0001)": 0.0525, "(10-10)": 0.252, "(11-20)": 0.253, "(10-11)": 0.239}}, "LAK": {"rho_lambda_1e-16_ohm_m2": {"along a": 25.8, "along c": 654.0, "mean": 38.0}, "mean_speed_1e5_m_s": 3.85, "ballistic_conductance_1e15_S_m2": {"(0001)": 0.0445, "(10-10)": 0.248, "(11-20)": 0.248, "(10-11)": 0.235}}, "HSE06": {"rho_lambda_1e-16_ohm_m2": {"along a": 25.8, "along c": 773.0, "mean": 38.0}, "mean_speed_1e5_m_s": 4.57, "ballistic_conductance_1e15_S_m2": {"(0001)": 0.0425, "(10-10)": 0.249, "(11-20)": 0.249, "(10-11)": 0.235}}, "r²SCAN with spin–orbit coupling": {"rho_lambda_1e-16_ohm_m2": {"along a": 25.7, "along c": 771.0, "mean": 37.9}, "mean_speed_1e5_m_s": 3.82, "ballistic_conductance_1e15_S_m2": {"(0001)": 0.0389, "(10-10)": 0.249, "(11-20)": 0.249, "(10-11)": 0.236}}}, "at_0_K": {"Hall_coefficient_1e-10_m3_C": {"r²SCAN": {"equal_mean_free_paths": {"field along a": 9.83, "field along c": 15.6, "mean": 11.8}, "equal_relaxation_times": {"field along a": 4.96, "field along c": 14.0, "mean": 7.98}}}, "largest_change_of_a_component_with_finer_meshes_and_sheets_in_r²SCAN": {"equal_mean_free_paths": {"1e-10_m3_C": 0.06, "percent_of_the_largest_component": 0.4}, "equal_relaxation_times": {"1e-10_m3_C": 0.055, "percent_of_the_largest_component": 0.4}}}, "copper_calculated_likewise": {"Hall_coefficient_at_295_K_1e-10_m3_C": {"with_the_phonons'_scattering": {"r²SCAN": -0.399, "PBEsol": -0.389, "RPBE": -0.477}, "equal_mean_free_paths": {"r²SCAN": -0.357, "PBEsol": -0.358, "LAK": -0.35, "HSE06": -0.375}, "equal_relaxation_times": {"r²SCAN": -0.452, "PBEsol": -0.453, "LAK": -0.444, "HSE06": -0.472}}, "transverse_magnetoresistance_at_100_T_nm_percent": {"r²SCAN": 0.027, "PBEsol": 0.027, "LAK": 0.027, "HSE06": 0.028}}, "structure_in_r²SCAN": {"conventional_cell": {"lengths_A": [5.8247, 5.8247, 14.4912], "angles_deg": [90.0, 90.0, 120.0]}, "primitive_vectors_A": [[5.8247, 0.0, 0.0], [-2.9123, 5.0443, 0.0], [0.0, 0.0, 14.4912]], "fractional_sites": [["Sn", 0.0, 0.0, 0.0], ["Sn", 0.0, 0.0, 0.5], ["Nb", 0.0, 0.0, 0.25], ["Nb", 0.0, 0.0, 0.75], ["Nb", 0.3333, 0.6667, 0.25], ["Nb", 0.6667, 0.3333, 0.75], ["Nb", 0.6667, 0.3333, 0.25], ["Nb", 0.3333, 0.6667, 0.75], ["S", 0.3348, 0.0, 0.1428], ["S", 0.0, 0.3348, 0.1428], ["S", 0.6652, 0.6652, 0.1428], ["S", 0.6652, 0.0, 0.6428], ["S", 0.0, 0.6652, 0.6428], ["S", 0.3348, 0.3348, 0.6428], ["S", 0.0, 0.3348, 0.3572], ["S", 0.3348, 0.0, 0.3572], ["S", 0.6652, 0.6652, 0.3572], ["S", 0.0, 0.6652, 0.8572], ["S", 0.6652, 0.0, 0.8572], ["S", 0.3348, 0.3348, 0.8572]]}, "notes_on_the_results": {"doubts": ["In HSE06 the program warned of a possible lower state, with a gap or unpaired spins, though true metals can get that warning too. None was searched for.", "In r²SCAN its ρλ differs 22-fold between directions, so a polycrystal's Hall coefficient can lie far from this mean.", "In r²SCAN, LAK, HSE06 and r²SCAN with spin–orbit coupling it conducts so poorly in some direction that the Hall components with the current or the Hall voltage along it, and so their mean, may be numerically unsure."]}, "run_times": ["r²SCAN relaxation of the crystal, with a search for lower electronic states, in our DFT code (20 atoms): 235 s on 32 vCPUs (Intel Xeon).", "r²SCAN Fermi sheets at 295 K, with their orbits in a magnetic field, in our DFT code (20 atoms): 86 s on 16 vCPUs (Intel Xeon).", "r²SCAN Fermi sheets at 0 K, with their orbits in a magnetic field, in our DFT code, 2 runs (20 atoms): 30 to 63 s each on 16 vCPUs (AMD EPYC, Intel Xeon).", "PBEsol Fermi sheets at 295 K, with their orbits in a magnetic field, in our DFT code (20 atoms): 46 s on 16 vCPUs (Intel Xeon).", "LAK Fermi sheets at 295 K, with their orbits in a magnetic field, in our DFT code (20 atoms): 53 s on 16 vCPUs (AMD EPYC).", "HSE06 Fermi sheets at 295 K, with their orbits in a magnetic field, in our DFT code (20 atoms): 259 s on 16 vCPUs (Intel Xeon).", "r²SCAN with spin–orbit coupling Fermi sheets at 295 K, with their orbits in a magnetic field, in our DFT code (20 atoms): 120 s on 16 vCPUs (AMD EPYC).", "r²SCAN Fermi sheets at 295 K, for the sum over their triangles, in our DFT code (20 atoms): 123 s on 16 vCPUs (Intel Xeon).", "PBEsol Fermi sheets at 295 K, for the sum over their triangles, in our DFT code (20 atoms): 153 s on 16 vCPUs (Intel Xeon).", "LAK Fermi sheets at 295 K, for the sum over their triangles, in our DFT code (20 atoms): 111 s on 16 vCPUs (Intel Xeon).", "HSE06 Fermi sheets at 295 K, for the sum over their triangles, in our DFT code (20 atoms): 197 s on 16 vCPUs (AMD EPYC).", "r²SCAN with spin–orbit coupling Fermi sheets at 295 K, for the sum over their triangles, in our DFT code (20 atoms): 757 s on 16 vCPUs (Intel Xeon).", "r²SCAN Fermi sheets at 0 K, for the sum over their triangles, in our DFT code (20 atoms): 131 s on 16 vCPUs (Intel Xeon)."]}